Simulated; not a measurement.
{"formula": "SrMgPdGa2", "space_group": "Imm2", "property": "orbital make-up of the electronic states", "method": {"name": "r²SCAN, with Löwdin's projections of the states", "program": "our DFT code", "known_error": "In our tests on 61 crystals, our DFT code and VASP agreed within 0.05 eV on a centre and 1 point on a share nine times in ten, but another choice of orbitals often changes a share by 10 to 60% of itself, and typically moves a centre by 0.1 eV, or by 0.3 for an early metal's d and 0.7 for a metal's p."}, "notes": ["Our DFT code projects the states on free atoms' orbitals, made orthogonal by Löwdin's method, and our own script averages over energy, so counts and shares are approximate.", "A shell's centre is the mean energy of the middle 80% of its filled states, over all its element's atoms, and its marks are the means around their 10% and 90% points. Its count includes its share of the bonds, so a formally empty shell has one too.", "Energies are from the Fermi level, and states are counted down to −12 eV, or −17 for Ga 4s and Ga 4p. A shell may have gaps between its marks, so its centre is a mean and needn't be a level. Weight in a distant band can pull a mark far out, and the centre too.", "Densities of states are of both spins, and are converged to about 5%, except beside narrow peaks and in dips. Those at the Fermi level are averaged over about 0.1 eV, so beside a steep edge they take in its tail.", "The rest of the states lies in shells that aren't named, such as most elements' outer s, or in no orbital, as between the atoms. Most metals' empty p shells aren't projected on, so their neighbours' counts and shares take in part of that weight.", "The empty d shell of Sr is projected on for the shares, and not for the counts.", "The d shell of Sr is wide enough to take in part of the neighbours' states, so its weight at the Fermi level can be too high."], "structure": {"cell": {"a": 4.328, "b": 4.439, "c": 11.169}, "sites": [["Sr", "2a", 0, 0, 0], ["Mg", "2b", 0, 0.5, 0.2484], ["Pd", "2a", 0, 0, 0.6165], ["Ga", "2a", 0, 0, 0.3907], ["Ga", "2b", 0, 0.5, 0.7465]], "relaxed_in": "r²SCAN", "starting_structure": "a calculated one from the Alexandria database"}, "values": {"filled_shells": {"Pd 4d": {"electrons_per_atom": 9.5, "centre_eV": -3.18, "lower_mark_eV": -3.9, "upper_mark_eV": -2.2}, "Ga 4s": {"electrons_per_atom": 1.3, "centre_eV": -6.17, "lower_mark_eV": -8.4, "upper_mark_eV": -1.9}, "Ga 4p": {"electrons_per_atom": 2.7, "centre_eV": -2.3, "lower_mark_eV": -5.9, "upper_mark_eV": -0.3}}, "states_at_the_fermi_level_per_eV_per_atom": 0.51, "mean_states_per_eV_per_atom_in_ranges_from_the_fermi_level": {"−1.5 to 0 eV": 0.47, "−0.3 to 0 eV": 0.48, "0 to 0.3 eV": 0.47, "0 to 1.5 eV": 0.37}, "shares_at_the_fermi_level_percent": {"Ga 4p": 50, "Sr 4d": 24, "Pd 4d": 8, "Ga 4s": 4, "the rest": 14}, "states_at_the_fermi_level_per_eV_per_atom_of_its_element": {"Sr 4d": 0.63, "Pd 4d": 0.21, "Ga 4s": 0.049, "Ga 4p": 0.64}}, "ground_state": {"method": "r²SCAN", "program": "our DFT code", "energy_above_hull_meV_per_atom": 77, "magnetic_order": "none"}, "notes_on_the_results": {"notes": ["Within 1.5 eV of the Fermi level the density of states, per eV and atom and averaged over about 0.1 eV, is highest (0.52) at −1.20 eV. Within 1.5 eV of the Fermi level it is lowest (0.28) at the upper end of that range."]}, "run_times": {"this_property": ["Our DFT code, r²SCAN single point with density of states, 2 runs (5 atoms, 9×9×9 k-mesh, 16×16×16 k-mesh for the density of states): 30 to 33 s each on 16 vCPUs (AMD EPYC).", "Of these, the runs added for the analysis of the shells (methods run: r²SCAN) used 8.8 vCPU-minutes.", "Of these, the runs added for the analysis of the Fermi level (methods run: r²SCAN) used 8.0 vCPU-minutes.", "A calculation may also rest on runs that weren't added for it."]}}